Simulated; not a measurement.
{"formula": "LiAc2TcO6", "space_group": "P2_1/c", "property": "band gap", "method": {"name": "HSE06, without phonons or spin–orbit coupling", "program": "dft", "known_error": "In our one test on a magnet of a 4d or 5d metal HSE06's gap was about 2 eV wider than the measured one, and in 44 magnetic insulators of 3d metals it missed by 0.7 eV on average."}, "notes": ["Whether the gap is direct is judged in the zone of the magnetic cell, which is twice as large as the crystal's primitive cell and folds its bands.", "Spin–orbit coupling, which is left out, may change this gap.", "The remaining notes are on the crystal's structure and ground state.", "r²SCAN can choose the wrong magnetic order, or give one to a crystal that really has none."], "caution": "Some of these results are doubtful; see the notes after them.", "values": {"band_gap_eV": 1.59, "gap_type": "indirect", "least_direct_gap_eV": 1.66, "band_gap_with_spin_orbit_eV": null}, "structure": {"cell": {"a": 5.738, "b": 5.644, "c": 9.768, "beta": 126.15}, "sites": [["Li", "2a", 0, 0, 0], ["Ac", "4e", 0.2525, 0.0132, 0.7485], ["Tc", "2d", 0.5, 0, 0.5], ["O", "4e", 0.1984, 0.002, 0.2594], ["O", "4e", 0.2758, 0.7305, 0.035], ["O", "4e", 0.3065, 0.2463, 0.0311]], "relaxed_in": "r²SCAN", "starting_structure": "a calculated one from the Alexandria database"}, "ground_state": {"method": "r²SCAN", "program": "dft", "energy_above_hull_meV_per_atom": 0, "band_gap_eV": 0.27, "band_gap_with_spin_orbit_eV": 0.27, "magnetic_order": "antiferromagnetic"}, "notes_on_the_results": {"notes": ["HSE06 can hold up moments and open a false gap in a compound of a 4d or 5d metal that is really a metal, as many ruthenates and molybdates are.", "HSE06 with spin–orbit coupling isn't set up here for magnets. The change that the coupling makes in r²SCAN would leave a gap of 1.58 eV, but what it does to this partly filled shell there needn't hold in HSE06.", "The remaining notes are on the crystal's structure and ground state.", "In its magnetic order, a distortion shifts atoms by up to 0.01 Å, which is averaged out in the structure that is given.", "The ground state's band edges weren't searched for again with spin–orbit coupling, so its gap with that may be too wide."]}, "run_times": {"this_property": ["HSE06 single point with band energies (40 atoms, 8 k-points, bands at 3 k-points, spin-polarised): 1.8 min on 32 vCPUs (Intel Xeon)."]}}